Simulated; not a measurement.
{"material": "RuZn₃ on SiGe(001)", "family": "metallic compounds on silicon and germanium", "design": {"semiconductor": "SiGe", "face": "(001)", "contact": "RuZn3"}, "name": "RuZn₃ on SiGe(001)", "semiconductor": "SiGe", "semiconductor_face": "(001)", "contact": "RuZn3", "contact_structure": "relaxed from COD 7007706", "contact_space_group": "I4/mmm", "spin": "none, so any magnetic order is left out", "terminating_element": null, "segregated_element": null, "method": "Periodic cells of alternating semiconductor and contact, each with two interfaces and its own orientation of the contact, which takes the strain. The learned potential PET-MAD chose each cell's endings and arrangement. Our DFT code then relaxed all but the semiconductor's middle in r²SCAN (PAW, 480 eV). A barrier joins r²SCAN's Fermi level to the bulk's HSE06 band edges through the electrostatic potential in that middle, with spin–orbit coupling in the valence edge. It and the interface energy are means of the cell's two interfaces. The interface energy is against the bulk semiconductor and the strained contact, whose strain energy is the learned potential's, at the chemical potentials given, which are in the middle of any range that is left free, and against the pure element for any added atoms. That with no reservoir has each cell at the potentials that favour it least, of those that the two crystals allow. A relaxation has settled once its forces are under 0.12 eV/Å and the next step promises under 0.03 eV, or once they are under 0.35 eV/Å and two steps have gained under 0.03 eV.", "check_against_measurements": {"summary": "This method failed its comparison with measurements on such contacts. Against published barriers of 12 compound contacts on Si and Ge, half of them sputtered nitrides and most with one reading, it was 0.30 eV off (root mean square). The difference between two contacts was 0.36 eV off, which is worse than the 0.26 eV of predicting none, and had the right sign in only 7 of 18 pairs that differ by 0.2 eV or more. Three of the nitrides, including the worst miss, had an amorphous layer at the interface, which the calculation lacks, but it fails without them too. SiGe and interface energies are unchecked. So these values are this method's, and aren't known to be a real contact's.", "properties": {}}, "notes": ["with one cell, the barrier is that of the arrangement found, and another search could give a different one", "every interface is clean and at 0 K; the search lets the outer 3 to 4 Å of each crystal mix, which for a reactive metal can take up most or all of the contact, as that may be only 11 Å thick", "the search is short and can miss the lowest arrangement, and the barriers have no image lowering or band bending", "the k-mesh is shifted to leave out the zone's centre, so states at a band's very edge aren't sampled; a negative barrier means that the Fermi level lies in the band, and its size is rough", "VASP supplied the band edges' small steps from the k-mesh to the true extrema, and the spin–orbit shift", "SiGe is an ordered crystal, which stands for the alloy with equal parts"], "electron_barrier_eV": 0.39, "hole_barrier_eV": 0.65, "hse06_band_gap_eV": 1.03, "interface_energy_J_per_m2": 0.5, "interface_energy_with_no_reservoir_J_per_m2": 0.58, "values_are": "means over the cells", "cells_without_a_result": 0, "barrier_standard_error_eV": 0.14, "barrier_standard_error_is": "from the 0.14 eV by which such a contact's cells usually scatter", "chemical_potentials_against_the_elements_eV": {"Si": 0.01, "Ge": 0.01, "Ru": -0.35, "Zn": -0.11}, "cells": [{"contact_face": "(001)", "contact_strains_percent": [4.7, 4.7], "area_angstrom2": 61.5, "formula": "Ge32Ru24Si37Zn67", "electron_barrier_eV": 0.39, "hole_barrier_eV": 0.65, "interface_energy_J_per_m2": 0.5, "rough_electron_barriers_at_the_semiconductors_upper_and_lower_faces_from_the_field_in_its_middle_eV": [0.31, 0.47], "k_mesh": [4, 4, 1], "largest_force_eV_per_angstrom": 0.072, "relaxation_settled": true, "thickest_mixed_layer_angstrom": 1.1, "contact_atoms": 91, "contact_atoms_over_3.6_angstrom_from_the_semiconductors": 67, "structure_from_the_learned_potential": {"lattice_angstrom": [[7.841, 0.0, 0.0], [0.0, 7.841, 0.0], [-1.979, -1.975, 43.835]], "species": ["Zn", "Zn", "Zn", "Zn", "Zn", "Zn", "Zn", "Zn", "Zn", "Zn", "Zn", "Ru", "Ru", "Ru", "Ru", "Si", "Zn", "Si", "Si", "Si", "Si", "Zn", "Ge", "Ge", "Ge", "Ge", "Si", "Si", "Si", "Si", "Ge", "Ge", "Ge", "Ge", "Si", "Si", "Si", "Si", "Ge", "Ge", "Ge", "Ge", "Si", "Si", "Si", "Si", "Ge", "Ge", "Ge", "Ge", "Si", "Si", "Si", "Si", "Ge", "Ge", "Ge", "Ge", "Si", "Si", "Si", "Si", "Ge", "Ge", "Ge", "Ge", "Si", "Si", "Si", "Si", "Ge", "Ge", "Ge", "Ge", "Si", "Si", "Si", "Si", "Ge", "Ge", "Ge", "Ge", "Si", "Si", "Zn", "Zn", "Zn", "Zn", "Si", "Si", "Zn", "Zn", "Ru", "Ru", "Ru", "Ru", "Zn", "Zn", "Zn", "Zn", "Zn", "Zn", "Zn", "Zn", "Ru", "Ru", "Ru", "Ru", "Zn", "Zn", "Zn", "Zn", "Zn", "Zn", "Zn", "Zn", "Zn", "Zn", "Zn", "Zn", "Zn", "Zn", "Zn", "Zn", "Ru", "Ru", "Ru", "Ru", "Zn", "Zn", "Zn", "Zn", "Zn", "Zn", "Zn", "Zn", "Ru", "Ru", "Ru", "Ru", "Zn", "Zn", "Zn", "Zn", "Zn", "Zn", "Zn", "Zn", "Zn", "Zn", "Zn", "Zn", "Zn", "Zn", "Zn", "Zn", "Ru", "Ru", "Ru", "Ru"], "cartesian_positions_angstrom": [[1.99, 1.966, -15.523], [3.939, 7.852, -15.558], [3.938, 3.921, -15.556], [5.902, 1.966, -15.509], [5.882, 5.887, -15.426], [1.954, 5.886, -15.333], [0.033, 7.778, -15.288], [0.033, 3.996, -15.288], [7.786, 1.967, -13.702], [4.025, 1.966, -13.7], [3.86, 5.886, -13.616], [5.761, 3.836, -13.603], [5.762, 0.094, -13.603], [2.162, 0.211, -13.611], [2.16, 3.718, -13.607], [6.398, 5.887, -12.957], [1.415, 5.886, -12.749], [7.817, 3.918, -12.119], [7.82, 0.01, -12.123], [4.008, 0.058, -11.87], [4.008, 3.873, -11.869], [2.019, 1.964, -11.852], [3.9, 5.887, -10.455], [7.761, 5.884, -10.46], [7.76, 1.964, -10.461], [4.045, 1.966, -10.301], [1.933, 5.884, -9.096], [1.954, 1.965, -9.054], [5.827, 5.885, -9.037], [5.943, 1.965, -8.927], [1.947, 7.832, -7.668], [1.947, 3.936, -7.667], [5.895, 7.815, -7.603], [5.895, 3.954, -7.603], [3.907, 3.924, -6.251], [3.907, -0.001, -6.251], [0.014, 3.929, -6.235], [0.014, -0.006, -6.236], [3.921, 5.881, -4.852], [3.921, 1.96, -4.852], [0.0, 5.881, -4.852], [0.0, 1.96, -4.852], [5.881, 1.96, -3.465], [5.881, 5.881, -3.465], [1.96, 1.96, -3.465], [1.96, 5.881, -3.465], [5.881, 3.921, -2.079], [5.881, 0.0, -2.079], [1.96, 3.921, -2.079], [1.96, 0.0, -2.079], [0.0, 0.0, -0.693], [0.0, 3.921, -0.693], [3.921, 0.0, -0.693], [3.921, 3.921, -0.693], [0.0, 1.96, 0.693], [0.0, 5.881, 0.693], [3.921, 1.96, 0.693], [3.921, 5.881, 0.693], [1.96, 5.881, 2.079], [1.96, 1.96, 2.079], [5.881, 5.881, 2.079], [5.881, 1.96, 2.079], [1.96, 0.0, 3.465], [1.96, 3.921, 3.465], [5.881, 0.0, 3.465], [5.881, 3.921, 3.465], [3.921, 3.921, 4.852], [3.921, 0.0, 4.852], [7.841, 3.921, 4.852], [7.841, 0.0, 4.852], [3.92, 5.91, 6.208], [3.922, 1.93, 6.208], [7.84, 5.852, 6.282], [7.841, 1.986, 6.282], [2.003, 1.939, 7.648], [2.001, 5.89, 7.649], [5.837, 5.889, 7.649], [5.838, 1.944, 7.651], [2.637, 3.914, 8.905], [5.201, 3.916, 8.911], [1.973, 7.834, 9.058], [5.866, 7.835, 9.057], [7.84, 7.835, 10.553], [3.92, 7.835, 10.575], [1.946, 5.364, 10.979], [1.947, 2.459, 10.98], [5.891, 5.368, 10.98], [5.892, 2.456, 10.981], [3.918, 3.914, 11.637], [7.836, 3.914, 11.688], [1.964, 7.836, 12.362], [5.873, 7.835, 12.364], [7.84, 6.16, 12.381], [7.838, 1.668, 12.383], [3.918, 6.146, 12.396], [3.918, 1.682, 12.398], [5.881, 5.836, 14.111], [1.959, 5.836, 14.11], [5.881, 1.99, 14.113], [1.958, 1.991, 14.112], [3.923, 3.913, 14.078], [0.002, 3.912, 14.096], [0.002, 7.834, 14.336], [3.922, 7.834, 14.342], [0.002, 2.037, 15.805], [0.001, 5.789, 15.802], [3.92, 2.044, 15.801], [3.92, 5.781, 15.798], [1.96, 7.836, 16.087], [1.96, 3.914, 15.964], [5.883, 7.836, 16.087], [5.882, 3.914, 15.964], [0.0, 7.834, 17.704], [0.0, 3.915, 17.732], [3.921, 7.834, 17.698], [3.921, 3.915, 17.733], [1.962, 1.987, 17.712], [1.962, 5.844, 17.711], [5.88, 1.986, 17.712], [5.879, 5.844, 17.711], [7.843, 1.952, 19.412], [7.843, 5.875, 19.414], [3.919, 1.951, 19.413], [3.919, 5.876, 19.414], [1.964, 7.833, 19.577], [1.96, 3.913, 19.619], [5.879, 7.832, 19.574], [5.882, 3.913, 19.614], [5.883, 1.942, 21.274], [5.882, 5.881, 21.274], [1.963, 1.942, 21.288], [1.963, 5.882, 21.289], [0.006, 3.913, 21.288], [0.008, 7.834, 21.274], [3.916, 3.913, 21.285], [3.917, 7.834, 21.283], [5.88, 3.911, 22.94], [5.89, 7.832, 22.958], [1.964, 3.912, 22.978], [1.958, 7.833, 22.998], [0.005, 1.948, 23.144], [0.005, 5.88, 23.144], [3.918, 1.95, 23.148], [3.918, 5.877, 23.148], [5.886, 1.963, 24.823], [5.887, 5.864, 24.823], [1.958, 1.971, 24.87], [1.957, 5.856, 24.87], [-0.019, 3.915, 24.831], [-0.022, 7.835, 24.87], [3.936, 3.914, 24.84], [3.949, 7.836, 24.855], [5.877, 3.912, 26.603], [5.886, 7.834, 26.566], [1.951, 3.912, 26.531], [1.966, 7.834, 26.464], [-0.094, 2.019, 26.764], [-0.094, 5.803, 26.765], [4.014, 1.986, 26.747], [4.015, 5.837, 26.746]]}, "structure_relaxed_in_r2scan": {"lattice_angstrom": [[7.841, 0.0, 0.0], [0.0, 7.841, 0.0], [-1.976, -1.971, 44.071]], "species": ["Zn", "Zn", "Zn", "Zn", "Zn", "Zn", "Zn", "Zn", "Zn", "Zn", "Zn", "Ru", "Ru", "Ru", "Ru", "Si", "Zn", "Si", "Si", "Si", "Si", "Zn", "Ge", "Ge", "Ge", "Ge", "Si", "Si", "Si", "Si", "Ge", "Ge", "Ge", "Ge", "Si", "Si", "Si", "Si", "Ge", "Ge", "Ge", "Ge", "Si", "Si", "Si", "Si", "Ge", "Ge", "Ge", "Ge", "Si", "Si", "Si", "Si", "Ge", "Ge", "Ge", "Ge", "Si", "Si", "Si", "Si", "Ge", "Ge", "Ge", "Ge", "Si", "Si", "Si", "Si", "Ge", "Ge", "Ge", "Ge", "Si", "Si", "Si", "Si", "Ge", "Ge", "Ge", "Ge", "Si", "Si", "Zn", "Zn", "Zn", "Zn", "Si", "Si", "Zn", "Zn", "Ru", "Ru", "Ru", "Ru", "Zn", "Zn", "Zn", "Zn", "Zn", "Zn", "Zn", "Zn", "Ru", "Ru", "Ru", "Ru", "Zn", "Zn", "Zn", "Zn", "Zn", "Zn", "Zn", "Zn", "Zn", "Zn", "Zn", "Zn", "Zn", "Zn", "Zn", "Zn", "Ru", "Ru", "Ru", "Ru", "Zn", "Zn", "Zn", "Zn", "Zn", "Zn", "Zn", "Zn", "Ru", "Ru", "Ru", "Ru", "Zn", "Zn", "Zn", "Zn", "Zn", "Zn", "Zn", "Zn", "Zn", "Zn", "Zn", "Zn", "Zn", "Zn", "Zn", "Zn", "Ru", "Ru", "Ru", "Ru"], "cartesian_positions_angstrom": [[1.991, 1.964, -15.574], [3.932, 7.857, -15.618], [3.932, 3.912, -15.618], [5.897, 1.964, -15.536], [5.858, 5.885, -15.493], [1.912, 5.884, -15.352], [0.023, 7.783, -15.324], [0.023, 3.985, -15.324], [7.786, 1.963, -13.746], [4.003, 1.964, -13.765], [3.821, 5.884, -13.7], [5.766, 3.824, -13.585], [5.766, 0.102, -13.585], [2.139, 0.206, -13.618], [2.139, 3.721, -13.618], [6.308, 5.884, -13.022], [1.45, 5.884, -12.749], [7.826, 3.911, -12.137], [7.826, 0.015, -12.138], [3.981, 0.051, -11.914], [3.981, 3.875, -11.913], [2.011, 1.963, -11.88], [3.908, 5.883, -10.47], [7.811, 5.883, -10.462], [7.744, 1.962, -10.457], [4.039, 1.962, -10.331], [1.961, 5.882, -9.076], [1.952, 1.961, -9.032], [5.846, 5.882, -9.06], [5.923, 1.961, -8.919], [1.951, 7.826, -7.657], [1.951, 3.938, -7.657], [5.899, 7.803, -7.611], [5.899, 3.961, -7.612], [3.914, 3.925, -6.251], [3.914, -0.004, -6.251], [0.015, 3.929, -6.235], [0.015, -0.008, -6.235], [3.921, 5.881, -4.852], [3.921, 1.96, -4.852], [0.0, 5.881, -4.852], [0.0, 1.96, -4.852], [5.881, 1.96, -3.465], [5.881, 5.881, -3.465], [1.96, 1.96, -3.465], [1.96, 5.881, -3.465], [5.881, 3.921, -2.079], [5.881, 0.0, -2.079], [1.96, 3.921, -2.079], [1.96, 0.0, -2.079], [0.0, 0.0, -0.693], [0.0, 3.921, -0.693], [3.921, 0.0, -0.693], [3.921, 3.921, -0.693], [0.0, 1.96, 0.693], [0.0, 5.881, 0.693], [3.921, 1.96, 0.693], [3.921, 5.881, 0.693], [1.96, 5.881, 2.079], [1.96, 1.96, 2.079], [5.881, 5.881, 2.079], [5.881, 1.96, 2.079], [1.96, 0.0, 3.465], [1.96, 3.921, 3.465], [5.881, 0.0, 3.465], [5.881, 3.921, 3.465], [3.921, 3.921, 4.852], [3.921, 0.0, 4.852], [7.841, 3.921, 4.852], [7.841, 0.0, 4.852], [3.919, 5.906, 6.2], [3.919, 1.935, 6.2], [7.841, 5.852, 6.269], [7.841, 1.988, 6.269], [1.997, 1.95, 7.625], [1.997, 5.888, 7.626], [5.842, 5.887, 7.622], [5.842, 1.95, 7.623], [2.642, 3.918, 8.894], [5.195, 3.919, 8.891], [1.976, 7.839, 9.04], [5.865, 7.839, 9.037], [7.839, 7.838, 10.526], [3.923, 7.838, 10.558], [1.959, 5.409, 10.925], [1.959, 2.423, 10.927], [5.884, 5.415, 10.912], [5.884, 2.419, 10.91], [3.926, 3.916, 11.63], [7.839, 3.916, 11.602], [1.96, 7.838, 12.359], [5.883, 7.836, 12.368], [7.838, 6.141, 12.299], [7.836, 1.692, 12.3], [3.925, 6.139, 12.336], [3.927, 1.694, 12.337], [5.885, 5.848, 14.083], [1.957, 5.844, 14.063], [5.885, 1.982, 14.086], [1.958, 1.988, 14.062], [3.928, 3.916, 14.045], [-0.006, 3.915, 14.024], [0.001, 7.836, 14.283], [3.922, 7.836, 14.305], [0.015, 2.063, 15.76], [0.013, 5.767, 15.76], [3.907, 2.06, 15.769], [3.909, 5.77, 15.769], [1.958, 7.836, 16.039], [1.961, 3.916, 15.939], [5.885, 7.836, 16.043], [5.882, 3.915, 15.946], [0.001, 7.835, 17.692], [0.002, 3.915, 17.728], [3.922, 7.835, 17.688], [3.921, 3.915, 17.728], [1.964, 1.985, 17.71], [1.964, 5.845, 17.71], [5.878, 1.984, 17.702], [5.878, 5.845, 17.703], [7.846, 1.956, 19.436], [7.846, 5.872, 19.436], [3.918, 1.954, 19.443], [3.918, 5.875, 19.443], [1.966, 7.835, 19.64], [1.971, 3.915, 19.683], [5.879, 7.835, 19.633], [5.873, 3.914, 19.663], [5.881, 1.948, 21.333], [5.881, 5.881, 21.334], [1.964, 1.945, 21.359], [1.964, 5.883, 21.359], [0.006, 3.914, 21.342], [0.012, 7.835, 21.332], [3.917, 3.914, 21.358], [3.917, 7.835, 21.353], [5.886, 3.914, 23.008], [5.901, 7.835, 23.022], [1.958, 3.914, 23.059], [1.953, 7.835, 23.074], [0.001, 1.95, 23.247], [0.001, 5.878, 23.247], [3.922, 1.952, 23.254], [3.922, 5.876, 23.254], [5.887, 1.969, 24.956], [5.887, 5.858, 24.956], [1.953, 1.976, 25.017], [1.953, 5.851, 25.017], [-0.033, 3.914, 24.974], [-0.029, 7.834, 25.01], [3.938, 3.914, 24.983], [3.959, 7.835, 24.988], [5.852, 3.914, 26.777], [5.892, 7.834, 26.742], [1.932, 3.914, 26.722], [1.961, 7.834, 26.653], [-0.132, 2.045, 26.938], [-0.132, 5.782, 26.938], [4.041, 1.974, 26.92], [4.041, 5.854, 26.92]]}}], "notes_on_the_results": {"notes": ["the search could add or remove atoms at the chemical potentials given, as if from a reservoir, and the interface energy includes what that gained; had the two crystals been their only source, with pure elements left over, the same cells would give 0.58 J/m², or less if those elements reacted in turn"]}, "run_times": ["structure search with the learned potential PET-MAD, 3 runs (160 to 177 atoms): 855 to 960 s each on 16 vCPUs (AMD EPYC).", "r²SCAN relaxation in our DFT code (160 atoms): 269 s on 16 vCPUs (AMD EPYC).", "r²SCAN single point in our DFT code (160 atoms): 1,157 s on 16 vCPUs (AMD EPYC)."]}